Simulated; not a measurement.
{"formula": "CrIrP", "space_group": "Pnma", "property": "plasma frequency and Fermi velocity", "method": {"name": "r²SCAN", "program": "The DFT code and BoltzTraP2 26.3.1", "known_error": "In our tests on 28 metals, its plasma frequencies missed the measured ones by 13% in the median and were mostly too high, most of all in the magnets Fe and FeSn, at 1.7 and 2.6 times the measured."}, "notes": ["BoltzTraP2 interpolated the bands from 3616 irreducible k-points. The sums over the Fermi surface are at 300 K, without spin–orbit coupling, averaged over magnetic domains. The plasma frequency is Drude's, unscreened. All electrons are taken to have one mean free path λ, which isn't calculated. Correlations that make electrons heavier are left out.", "These are the figures of the magnetic order that is given, and can change much with that order.", "The remaining notes are on the crystal's structure and ground state.", "r²SCAN can give a metal moments that are too large, or that the real one lacks, and can choose the wrong order.", "r²SCAN's large moments on Cr made several metals' volumes over 5% too large in our tests."], "caution": "Some of these results are doubtful; see the notes after them.", "values": {"plasma_frequency_eV": 0.35, "rms_fermi_velocity_1e5_m_per_s": 1.46, "resistivity_times_mean_free_path_1e-16_ohm_m2": 679, "lowest_plasma_frequency_eV": 0.33, "highest_plasma_frequency_eV": 0.37, "resistivity_times_mean_free_path_along_best_axis_1e-16_ohm_m2": 535, "resistivity_times_mean_free_path_along_worst_axis_1e-16_ohm_m2": 928}, "structure": {"cell": {"a": 6.23, "b": 3.72, "c": 7.084}, "sites": [["Cr", "4c", 0.0247, 0.25, 0.1613], ["Ir", "4c", 0.154, 0.25, 0.5719], ["P", "4c", 0.2716, 0.25, 0.876]], "relaxed_in": "r²SCAN", "starting_structure": "a calculated one from the Alexandria database"}, "ground_state": {"method": "r²SCAN", "program": "dft", "energy_above_hull_meV_per_atom": 0, "magnetic_order": "antiferromagnetic"}, "notes_on_the_results": {"notes": ["The plasma frequency is 0.37 eV along a, 0.35 along b and 0.33 along c, with a root mean square of 0.35. On their own k-mesh, these sums have 0.030 states per eV and atom at the Fermi level.", "The resistivity times λ is 535 × 10⁻¹⁶ Ω m² along b, 678 along a and 928 along c, with a harmonic mean of 679.", "In this method it has few carriers, whose number rests on a slight overlap of the bands, so these figures are only rough.", "The remaining notes are on the crystal's structure and ground state.", "In its magnetic order, a distortion strains the crystal by up to 0.2% and shifts atoms by up to 0.03 Å, which is averaged out in the structure that is given.", "The ground state's bands, in r²SCAN, touch or overlap only slightly, and that functional can close a real gap."]}, "run_times": {"this_property": ["r²SCAN single point with band energies, 21 runs (24 atoms, 294 k-points, spin-polarised): from 55 s (bands at 72 k-points) to 6.2 min (bands at 320 k-points) on 16 vCPUs, summing to 59 min.", "BoltzTraP2, band interpolation and Boltzmann transport, 4 runs (24 atoms, 16 bands): from 3 s (72 irreducible k-points) to 12 s (1,311 irreducible k-points) on 4 vCPUs (Intel Xeon), summing to 22 s.", "BoltzTraP2, band interpolation and Boltzmann transport (24 atoms, 16 bands, 3,616 irreducible k-points): 35 s on 32 vCPUs (AMD EPYC).", "Together these used 16 vCPU-hours."]}}